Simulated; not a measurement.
{"formula": "Fr4IBr3", "space_group": "Cmmm", "property": "spin–orbit splittings at the band edges", "method": {"name": "r²SCAN with spin–orbit coupling", "program": "dft", "known_error": "In our tests on 11 semiconductors with no atom heavier than tellurium, r²SCAN's split-off energies were typically 5% under the measured ones (in Carrier and Wei, arXiv:cond-mat/0403409), while its gaps are usually too narrow, and its spin splittings have had only one test against measurement (Sakano et al., arXiv:1205.3005)."}, "notes": ["The bands, and so the gap, were made self-consistent with spin–orbit coupling, with no atom moved.", "The crystal has an inversion, which with time reversal keeps every level twofold, so no band's spins are split.", "The remaining notes are on the crystal's structure and ground state.", "Nearly all the compounds of Fr from which the hull is built are copies of like elements' compounds, so a missing competing phase is likelier than usual.", "The gap of a halide in r²SCAN+rVV10 is typically 25 to 35% too narrow, by our tests.", "With spin–orbit coupling a gap in r²SCAN+rVV10 is usually too narrow, so it needn't be nearer the real one than the gap without."], "values": {"r²SCAN_gap_without_the_coupling_eV": 4.2, "r²SCAN_gap_with_the_coupling_eV": 3.9, "valence_top_at": "Γ", "conduction_bottom_at": "Γ", "valence_spin_splitting_meV": 0, "valence_spin_splitting_coefficient_α_eV_Å": 0, "conduction_spin_splitting_meV": 0, "conduction_spin_splitting_coefficient_α_eV_Å": 0}, "structure": {"cell": {"a": 10.584, "b": 14.973, "c": 5.294}, "sites": [["Fr", "4g", 0.2376, 0, 0], ["Fr", "4j", 0, 0.2441, 0.5], ["I", "2c", 0.5, 0, 0.5], ["Br", "2d", 0, 0, 0.5], ["Br", "4e", 0.25, 0.25, 0]], "relaxed_in": "r²SCAN+rVV10", "starting_structure": "a guess, made by putting other elements into another crystal's structure, with its cell estimated from like compounds, by learned potentials and a fit to DFT's volumes"}, "ground_state": {"method": "r²SCAN+rVV10", "program": "dft", "energy_above_hull_meV_per_atom": 61, "magnetic_order": "none"}, "notes_on_the_results": {"notes": ["Without the coupling, neither edge is a threefold level that lies clear of the other bands, so no split-off energy is given."]}, "run_times": {"this_property": ["r²SCAN single point, 2 runs (8 atoms): 21 s (32 k-points) and 30 s (96 k-points) on 4 vCPUs (Intel Xeon).", "r²SCAN single point with band energies, 2 runs (8 atoms, 32 k-points): 37 s (bands at 15 k-points) and 65 s (bands at 52 k-points) on 4 vCPUs (Intel Xeon).", "r²SCAN+SOC single point with band energies (8 atoms, 32 k-points, with a search for the band edges over many further k-points): 1.9 min on 16 vCPUs (AMD EPYC).", "Together these used 40 vCPU-minutes."]}}